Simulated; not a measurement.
{"formula": "Mg2CdZn2Se5", "space_group": "Imm2", "property": "Pockels effect", "method": {"name": "r²SCAN perturbation theory for χ⁽²⁾, the Raman tensors and the Born charges, and r²SCAN+rVV10 finite displacements for the vibrations at Γ, in a clamped cell at 0 K and at low optical frequency", "program": "The DFT code, with our own scripts for combining those by Veithen, Gonze and Ghosez's formula", "known_error": "In our tests on ten bulk crystals with gaps over 1.5 eV in r²SCAN, a main entry was typically 16% from the measured one and 0.6 to 1.3 times it, but three or four times off against films of AlN and GaN, and other entries were rougher."}, "notes": ["r is in Voigt's notation, with x, y and z along a, b and c. Symmetry gives the entries that aren't listed, and all change sign in the inverted crystal.", "Each largest value is over all polarisations of the light and directions of the field. The field's sense, which isn't given, is the one that makes r positive, and its parts' signs follow that.", "A field E changes the refractive index n by −n³rE/2.", "The remaining notes are on the crystal's structure and ground state.", "The gap in r²SCAN+rVV10 is typically 20 to 30% too narrow, by our tests."], "values": {"largest_r_pm_per_V": 2.51, "largest_n3r_pm_per_V": 32.1, "largest_n3r_over_the_permittivity_along_the_field_pm_per_V": 3.83, "of_the_largest_r": {"light_polarised": "at θ = 55° from z and φ = 0° from x", "field": "at θ = 53° from z and φ = 0° from x", "electrons_part_pm_per_V": 2.16, "ions_part_pm_per_V": 0.34, "clamped_permittivity_along_the_field": 8.38, "vibrations_that_give_most": [{"frequency_cm-1": 44, "part_pm_per_V": 0.18, "kinetic_energy": "47% on Cd and 44% on Se"}, {"frequency_cm-1": 283, "part_pm_per_V": -0.17, "kinetic_energy": "76% on Mg and 24% on Se"}, {"frequency_cm-1": 177, "part_pm_per_V": 0.13, "kinetic_energy": "65% on Se and 30% on Cd"}]}, "r_pm_per_V": {"r13": 2.19, "r51": 2.13, "r23": -1.73, "r42": -1.73, "r33": 0.11}, "electrons_parts_pm_per_V": {"r13": 1.86, "r51": 1.88, "r23": -1.73, "r42": -1.72, "r33": 0.02}, "ions_parts_pm_per_V": {"r13": 0.33, "r51": 0.25, "r23": 0.01, "r42": -0.01, "r33": 0.09}, "refractive_indices_for_light_polarised": {"along a": 2.343, "along b": 2.318, "along c": 2.328}}, "structure": {"cell": {"a": 4.116, "b": 20.595, "c": 5.891}, "sites": [["Mg", "4d", 0, 0.2003, 0], ["Cd", "2a", 0, 0, 0.0048], ["Zn", "4d", 0, 0.4004, 0.0013], ["Se", "2b", 0, 0.5, 0.2265], ["Se", "4d", 0, 0.1029, 0.2705], ["Se", "4d", 0, 0.3035, 0.2442]], "relaxed_in": "r²SCAN+rVV10", "starting_structure": "a calculated one, made by putting other elements into a structure from the Materials Project or the Crystallography Open Database and relaxing it with the learned potential PET-OMat"}, "ground_state": {"method": "r²SCAN+rVV10", "program": "dft", "energy_above_hull_meV_per_atom": 21, "magnetic_order": "none"}, "notes_on_the_results": {"notes": ["The electrons' response keeps r²SCAN's own gap, which is about 2.0 eV on its k-mesh, though a mesh can miss the band edges. The cell is clamped, as above its acoustic resonances, so the part that a piezoelectric strain adds is left out.", "The product n³r is largest for about the same light and field as r.", "The ratio of n³r to the clamped permittivity along the field is largest for about the same light and field as r."]}, "run_times": {"this_property": ["r²SCAN DFPT Raman tensors and χ⁽²⁾ with their ground state (10 atoms, 48 k-points, 384-point k-mesh for the density and further k-points of its own for the field's response): 5.7 min on 16 vCPUs (AMD EPYC).", "r²SCAN+rVV10 finite-difference Γ-point phonons with their ground state (10 atoms, 64 k-points): 91 s on 16 vCPUs (AMD EPYC).", "r²SCAN DFPT permittivity and Born charges with their ground state (10 atoms, 64 k-points, 432-point k-mesh for the density and further k-points of its own for the field's response): 2.0 min on 4 vCPUs (AMD EPYC 9R45).", "Together these used 2.0 vCPU-hours."]}}